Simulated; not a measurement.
{"property": "capture of carriers at a defect's level", "host": "4H-SiC", "formula": "SiC", "space_group": "P6_3mc", "defect": "B on a site of Si next to Cl on a site of C", "symbol": "B_Si–Cl_C", "level": "(0/-1)", "lies_on": "the hexagonal site of C and the quasi-cubic site of Si", "series": ["Capture at the levels of B_Si–Cl_C in 4H-SiC", "Capture at the (0/-1) level of B_Si in 4H-SiC, alone and with a neighbouring defect", "Capture at the (0/-1) level of Cl_C in 4H-SiC, alone and with a neighbouring defect"], "method": "Every value is calculated by DFT, and not measured, in our plane-wave PAW DFT code. Each is under its method's name: the screened hybrid HSE06; DD-r²SCAN, which is r²SCAN with a share of 1/ε∞ = 0.151 of unscreened exact exchange; the middle-range hybrid HISS; or plain r²SCAN, whose gap is too narrow. The cell has 160 sites, on r²SCAN's lattice, with a shifted 2×2×2 k-mesh and smooth cutoffs centred on 390 eV (HSE06, DD-r²SCAN, HISS and r²SCAN). Each charge's start came from a search of many sites, shapes and spins in r²SCAN and HSE06, on an earlier build. HSE06 relaxed those starts. To find two states that a downhill path joins, one charge's structure is then given the other charge and relaxed. Each method relaxed both states at those spins, and followed each along the line through the minima, with closed shells kept unpolarised. Lower electronic states were searched for at both minima's structures, and not at the other points. The points take a looser SCF tolerance than the default, which moved a test's energy by under 0.2 meV. Where the carrier leaves its orbital on the defect, the difference of the two curves is extended as a straight line. Levels have Kumagai and Oba's correction (Phys. Rev. B 89, 195205), and count from that method's own band edges. The ions beyond the cell are added, as a second vibration that a point charge displaces, to the relaxation energies, Huang–Rhys factors, light, barriers and cross-sections. Cross-sections follow Alkauskas, Yan and Van de Walle (Phys. Rev. B 90, 075202), on each method's anharmonic curves. All take HSE06's electron–phonon coupling with the bands within 26 meV of the edge, uncorrected for the cell's charge, and a point charge's Sommerfeld factor at HSE06's harmonic mean mass. That analysis is by our own code. There is no spin–orbit coupling, dispersion term, vibrational entropy or narrowing of the gap by vibrations.", "lab_check": {"result": "This kind missed most of the marks that were set before it was compared with measurements. Only its levels passed. The figures are HSE06's, mostly for Si, Ge and GaN, and no gate oxide or silicon nitride was checked.", "levels": "Passed in HSE06 and DD-r²SCAN, and missed in the other two. 55 of 57 were found, and missed by 0.13 eV on average (10% of the gap), and by up to 0.67. DD-r²SCAN's missed by 0.13, HISS's by 0.18 and r²SCAN's by 0.28. Differences within a host missed by 0.14 eV, which is 90% of their mean size, though those over 0.2 eV had the right sign in 93% of pairs. The only three in oxides (Ga₂O₃ and ZnO) were all about 0.4 eV too shallow (34 to 71% of their depth). HSE06's gaps of GaN and AlN are 8% too narrow, and the other hybrids' 5 to 16% too wide. Oxides' gaps may be further off.", "relaxation_energies": "Missed. 20 were too large by 0.17 eV on average (53% of the measured mean), as an offset and not a factor, and the other hybrids' were larger still. In GaN about 0.07 eV of that comes from how the measured ones are defined. Changes within a host were good to 28%, and those over 0.1 eV had the right sign in 96% of pairs. Ten phonon energies were 37% too low, largely as they leave out the ions beyond the cell.", "light": "Missed. All 16 energies were too low, by 0.45 eV on average (17%; DD-r²SCAN's missed by 12% and HISS's by 11%) and by up to 1.3 in ZnO, though changes over 0.2 eV within a host all had the right sign. Ten widths in GaN were within 11% on average, but their order was unreliable.", "cross_sections": "Missed badly. 30 of 44 got a value. The 16 that release under three times their relaxation energy were off by a median factor of 10, and by up to 10⁵. The other 14 were off by a median factor of about 6,000, and by up to 10¹⁰ or more, nearly all too low, as were all 7 at attractive centres.", "barriers": "Missed. The cross-sections' own had a value for only 11, which missed by 0.02 eV on average, or as much as their size. Of the 16 classical barriers on the curves, 8 were under 0.1 eV, and the rest were 0.12 to 2.3 eV. So a high barrier or a small cross-section here doesn't show that the real capture is slow."}, "known_error": "A random sample, of 69 levels of 25 defects, was repeated in HSE06 in a cell about twice as large, at one k-point. In gaps over 2 eV the levels moved by 0.3% of the gap on average, the relaxation energies by 1.5% of their mean and the barriers by 5% of theirs. In narrower gaps those were 1.3%, 7% and 27%, the last mostly in a few cases. Cross-sections typically moved under twofold, but at worst by over 10⁵ (in Ge). By the later, fuller set of those repeats, about one in nine distances between the minima, and one in seven Huang–Rhys factors, moved by 10% or more. Searching 26 crossings in all coordinates changed their barriers by about 20% of their mean, and lowered 5 by over 0.1 eV. In a small cell, VASP's HSE06 repeated 172 sums of the two relaxation energies to 0.3% of their mean in the wider gaps, and to 0.5% in the narrower. In one more it ended in another electronic state, and was 55% higher. A barrier that rests on an extended curve is rough. Searching 61 defects again, with three times the random moves, found a lower state at 7 of their 183 stable charges (4%).", "definitions": "Q is the mass-weighted distance along the straight line from the higher charge's minimum (x = 0) to the lower's (x = 1). A charge's relaxation energy is its energy at the other's structure above its own minimum. Its phonon energy is from the cell's curvature along Q about that minimum, and its Huang–Rhys factor counts the phonons in its relaxation. A barrier on the curves is the least classical energy at which the two states meet, with the carrier at its band's edge. Tunnelling or a crossing off the line can make a real activation energy far lower, and a repulsive centre's field adds to it. Marcus's is (released − λ)²/4λ, for the mean relaxation energy λ, where the two are within twofold. A capture is inverted if it releases more than the final charge's relaxation energy. Light's energies are vertical ones, between the level and that band's edge. They're given where they lie in the gap and both charges keep the carrier on the defect, and don't show that it glows. A width is at half height, for a Gaussian. It takes one vibration along the line for all those in the cell, and so is narrower than they would give wherever soft and stiff ones both take part. A cross-section is for direct capture by many phonons alone, into one final structure, and is the coefficient over √(3kT/m), with the density-of-states mass. It leaves out capture through excited or hydrogen-like states, other vibrations, Auger capture and light, so a real one can be far larger. The carrier is taken to be in its band, though many oxides trap holes by themselves. A host's atom between the sites, with an empty site beside it, has sometimes just swung aside by about 1 Å, with its bonds whole. A small v is a vacancy.", "notes_with_values_in_HSE06_unless_they_name_another_method": ["Some of these results are doubtful; see the notes after them."], "band_gap_eV": {"HSE06": 3.14, "DD-r²SCAN": 3.5, "HISS": 3.68, "r²SCAN": 2.61}, "level_above_valence_band_eV": {"HSE06": 3.06, "DD-r²SCAN": 3.14, "HISS": 3.44, "r²SCAN": 2.57}, "distance_between_the_minima_u½Å": {"HSE06": 1.42, "DD-r²SCAN": 1.49, "HISS": 1.52, "r²SCAN": 1.42}, "longest_move_of_an_atom_Å": {"HSE06": 0.25, "DD-r²SCAN": 0.26, "HISS": 0.26, "r²SCAN": 0.24}, "part_of_each_relaxation_energy_from_ions_beyond_the_cell_eV": 0.09, "states": [{"charge": 0, "net_spin_μB": 0, "structure_in_HSE06": "One B lies 0.48 Å from a 4-fold site of Si, with 3 C at 1.64 to 1.65 Å. One Cl lies on a 4-fold site of C, with 3 Si at 2.19 to 2.62 Å and 1 B at 2.35 Å. Those two atoms are 2.35 Å apart. Of the host's other atoms, these have drawn together: Si–Si from 3.08 to 2.47 Å, Si–Si from 3.08 to 2.49 Å and Si–Si from 3.08 to 2.49 Å.", "relaxation_energy_eV": {"HSE06": 0.73, "DD-r²SCAN": 0.82, "HISS": 0.86, "r²SCAN": 0.71}, "phonon_energy_meV": {"HSE06": 55, "DD-r²SCAN": 56, "HISS": 57, "r²SCAN": 55}, "Huang_Rhys_factor": {"HSE06": 12.0, "DD-r²SCAN": 14.0, "HISS": 14.0, "r²SCAN": 12.0}}, {"charge": -1, "net_spin_μB": 1, "structure_in_HSE06": "One B lies 0.45 Å from a 4-fold site of Si, with 3 C at 1.65 Å. One Cl lies on a 4-fold site of C, with 3 Si at 2.14 to 2.61 Å and 1 B at 2.31 Å. Those two atoms are 2.31 Å apart. Of the host's other atoms, these have drawn together: Si–Si from 3.08 to 2.48 Å, Si–Si from 3.08 to 2.50 Å and Si–Si from 3.08 to 2.50 Å.", "relaxation_is_a_rough_one_from_an_extended_curve_in": "HSE06, HISS and r²SCAN", "relaxation_energy_eV": {"HSE06": 0.49, "DD-r²SCAN": 0.58, "HISS": 0.63, "r²SCAN": 0.5}, "phonon_energy_meV": {"HSE06": 45, "DD-r²SCAN": 48, "HISS": 49, "r²SCAN": 45}, "Huang_Rhys_factor": {"HSE06": 9.7, "DD-r²SCAN": 11.0, "HISS": 12.0, "r²SCAN": 9.8}}], "electron_capture": {"reaction": "B_Si–Cl_C(0) + e⁻ → B_Si–Cl_C(-1)", "centre": "neutral", "energy_released_eV": {"HSE06": 0.08, "DD-r²SCAN": 0.36, "HISS": 0.24, "r²SCAN": 0.04}, "barrier_on_the_curves_eV": {"DD-r²SCAN": 0.03, "HISS": 0.08}, "Marcus's_barrier_eV": {"HSE06": 0.11, "DD-r²SCAN": 0.04, "HISS": 0.09, "r²SCAN": 0.13}, "absorbed_light_that_frees_the_carrier_eV": {"HSE06": 0.81, "DD-r²SCAN": 1.18, "HISS": 1.1, "r²SCAN": 0.75}, "doubts_on_the_cross_section": "The coupling is that of one of several orbitals of nearly the same energy, so the carrier's own may differ.", "direct_multiphonon_cross_section_at_300_K_cm²": {"HSE06": 7.4e-16, "DD-r²SCAN": 1.9e-14, "HISS": 3.3e-15, "r²SCAN": 2.5e-16}, "its_range_among_the_hybrids_in_decades": 1.4, "in_HSE06": {"coupling_eV_per_u½Å": 0.12, "coupling_taken_at": "B_Si–Cl_C(-1)", "Sommerfeld_factor_at_300_K": 1.0, "coefficient_at_300_K_cm³_per_s": 1.5e-08, "cross_section_cm²": {"150 K": 3e-16, "450 K": 1.3e-15}, "its_activation_energy_near_300_K_eV": 0.04}}, "hole_capture": {"reaction": "B_Si–Cl_C(-1) + h⁺ → B_Si–Cl_C(0)", "centre": "attractive", "energy_released_eV": {"HSE06": 3.06, "DD-r²SCAN": 3.14, "HISS": 3.44, "r²SCAN": 2.57}, "barrier_rests_on_an_extended_curve_in": "HSE06, DD-r²SCAN and HISS", "barrier_on_the_curves_eV": {"HSE06": "over 0.6", "DD-r²SCAN": "over 0.6", "HISS": "over 0.6", "r²SCAN": "not found, as too few points count"}, "Marcus's_barrier_eV": {"HSE06": 2.45, "DD-r²SCAN": 2.13, "HISS": 2.46, "r²SCAN": 1.58}, "emitted_light_eV": {"HSE06": 2.33, "DD-r²SCAN": 2.32, "HISS": 2.58, "r²SCAN": 1.85}, "its_width_at_0_K_eV": {"HSE06": 0.5, "DD-r²SCAN": 0.52, "HISS": 0.53, "r²SCAN": 0.43}, "no_cross_section": "The curves give none."}, "agreement_between_methods": {"the_level_lies": {"in the gap's upper half": "HSE06, DD-r²SCAN, HISS and r²SCAN"}, "the_electron's_capture_is": {"not inverted": "HSE06, DD-r²SCAN, HISS and r²SCAN"}, "the_hole's_capture_is": {"inverted": "HSE06, DD-r²SCAN, HISS and r²SCAN"}, "range_of_λ_among_the_hybrids_as_percent_of_its_mean": 19}, "atoms_in_HSE06": {"orbital_that_takes_the_carrier": "By Löwdin's projections at x = 0.5 and one k-point, which can make like atoms differ, it has 29% on Si1 (mostly p), and 25% on the half of the atoms that is furthest from the defect.", "bonds_and_near_distances_that_change_most_Å_from_0_to_-1": ["Si1–Cl1 2.187 → 2.438", "Si2–Cl1 2.189 → 2.138", "B1–Cl1 2.355 → 2.308", "Si4–C6 1.859 → 1.887", "Si5–C7 1.869 → 1.896", "C5–Si3 1.867 → 1.894"], "columns": "atom | place at x = 0, in Å from the defect's middle | move to x = 1, in Å | moments at x = 0 and 1, in μB | Bader charges likewise", "nearest_atoms": ["B1 | 0.96 -0.55 0.39 | -0.03 0.01 0.00 | 0.00 0.00 | 1.86 1.85", "Cl1 | -0.96 0.55 -0.39 | 0.01 -0.01 0.00 | 0.00 0.02 | -0.85 -0.82", "C1 | 2.03 0.46 -0.33 | 0.00 0.00 0.01 | 0.00 0.00 | -2.73 -2.73", "C2 | 0.62 -1.99 -0.33 | 0.00 0.00 0.01 | 0.00 0.00 | -2.73 -2.73", "C3 | 0.62 -0.35 1.99 | 0.00 0.00 0.01 | 0.00 0.00 | -2.74 -2.74", "Si1 | -0.98 0.57 -2.58 | 0.00 0.00 -0.25 | 0.00 0.24 | 2.86 2.47", "Si2 | -2.76 -0.46 0.32 | 0.04 0.02 -0.01 | 0.00 0.00 | 2.86 2.87", "C4 | -0.97 2.36 -2.95 | 0.00 0.04 0.01 | 0.00 0.04 | -2.86 -2.91", "Si3 | 0.58 -0.33 -4.85 | -0.02 0.01 0.02 | 0.00 0.07 | 2.86 2.84", "Si4 | -2.52 -0.33 -4.85 | 0.03 0.01 0.02 | 0.00 0.07 | 2.86 2.84", "Si5 | -0.97 2.36 -4.85 | 0.00 -0.03 0.02 | 0.00 0.07 | 2.86 2.84", "C5 | 2.11 -1.22 -5.44 | -0.01 0.00 0.00 | 0.00 0.01 | -2.86 -2.86", "C6 | -4.06 -1.21 -5.43 | 0.01 0.00 0.00 | 0.00 0.01 | -2.86 -2.86", "C7 | -0.97 4.13 -5.45 | 0.00 -0.01 0.00 | 0.00 0.01 | -2.86 -2.86"]}, "curves_in_HSE06": {"columns": "x | Q in u½Å | the cell's energy in eV above its own minimum, of B_Si–Cl_C(0) | of B_Si–Cl_C(-1). Brackets mark a point that the curve leaves out, as one charge's electrons are changing their state there or before it, and a dash one that wasn't obtained.", "points": ["-1.61 | -2.29 | 2.650 | –", "-1.24 | -1.77 | 1.439 | –", "-0.86 | -1.23 | 0.632 | –", "-0.45 | -0.64 | 0.160 | (0.532)", "0.00 | 0.00 | 0.000 | (0.374)", "0.25 | 0.36 | 0.044 | 0.228", "0.50 | 0.71 | 0.169 | 0.109", "0.75 | 1.07 | 0.370 | 0.029", "1.00 | 1.42 | 0.640 | 0.000", "1.56 | 2.22 | (1.318) | 0.173", "2.02 | 2.88 | – | 0.629", "2.48 | 3.54 | – | (0.866)", "3.70 | 5.27 | – | (3.939)"]}, "host_crystal": {"primitive_cell_Å": ["3.0779 0.0000 0.0000", "-1.5390 2.6655 0.0000", "0.0000 0.0000 10.0772"], "supercell_matrix": [[0, 4, 0], [2, -1, -1], [-5, -2, 0]], "nearest_image_Å": 12.3, "means_over_directions_in_r²SCAN": {"optical_permittivity": 6.64, "static_permittivity": 10.0, "mean_longitudinal_optical_phonon_meV": 121}, "masses_of_one_band_and_valley_in_HSE06": {"electron": {"density_of_states": 0.35, "harmonic_mean": 0.34}, "hole": {"density_of_states": 1.6, "harmonic_mean": 0.68}}}, "notes_on_the_results": {"notes_with_values_in_HSE06_unless_they_name_another_method": ["At the other charge's structure B_Si–Cl_C(0) has a lower electronic state than the one whose values are given: by 0.21 eV in DD-r²SCAN (net spin 2 μB) and 0.17 eV in r²SCAN (net spin 2 μB).", "In HSE06, DD-r²SCAN, HISS and r²SCAN part of the carrier's orbital lies far from the defect's middle, so its values may depend on the cell's size."]}, "run_times": ["HSE06 relaxation and search for lower electronic states in our DFT code, 3 runs (160 atoms): 21 to 28 s each on one H100.", "HSE06 in our DFT code: both charges' relaxations, the points of both curves, and the searches for lower electronic states (160 atoms): 180 s on one H100.", "HSE06 relaxation of the perfect supercell, and band edges in the primitive cell, in our DFT code (160 atoms): 12 s on one H200.", "HSE06 electron–phonon couplings with the band edges in our DFT code (160 atoms): 68 s on one H100.", "DD-r²SCAN in our DFT code: both charges' relaxations, the points of both curves, and the searches for lower electronic states (160 atoms): 227 s on one H100.", "DD-r²SCAN relaxation of the perfect supercell, and band edges in the primitive cell, in our DFT code (160 atoms): 15 s on one H100.", "HISS in our DFT code: both charges' relaxations, the points of both curves, and the searches for lower electronic states (160 atoms): 237 s on one H100.", "HISS relaxation of the perfect supercell, and band edges in the primitive cell, in our DFT code (160 atoms): 33 s on one H200.", "r²SCAN in our DFT code: both charges' relaxations, the points of both curves, and the searches for lower electronic states (160 atoms): 1,109 s on 32 vCPUs (AMD EPYC 9755).", "r²SCAN relaxation of the perfect supercell, and band edges in the primitive cell, in our DFT code (160 atoms): 17 s on 32 vCPUs (AMD EPYC)."]}